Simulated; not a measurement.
{"formula": "La2O2Te", "space_group": "I4/mmm", "property": "point defect", "of": {"defect": "interstitial O"}, "method": {"name": "HSE06 supercell at one k-point, with the atoms held where r²SCAN left them after a search in PBEsol, and corrected for its size", "program": "VASP 6.6.1, with our DFT code for the band gap and the permittivities, and pydefect 0.10.1 for the correction", "known_error": "This sort of defect wasn't checked systematically, but donors' levels deeper than 0.1 eV were 0.3 eV from measured ones on average, and anion vacancies' 0.5 eV."}, "notes": ["Charges from 0 to −2 were calculated, in a supercell of 60 atoms whose images lie 11.7 Å apart. There, at one mean-value k-point, away from Γ, VASP relaxed nine defect structures with PBEsol, and then, with r²SCAN, the best at each charge that the defect held. A relaxation stops, often at its first step in the second functional, once it is predicted to gain under 4 meV more in the first or 8 meV in the second, and that gain is counted. One that runs out of steps may have up to 50 meV left. The size correction (after Kumagai and Oba) uses a static permittivity of 16 to 24 by axis.", "Only its likeliest places were calculated, so a lower one may have been missed. Only the nearest neighbours are listed, so longer bonds may be left out.", "The remaining notes are on the crystal's structure and ground state.", "The gap in r²SCAN is typically 20 to 30% too narrow, by our tests.", "With spin–orbit coupling a gap in r²SCAN is usually too narrow, so it needn't be nearer the real one than the gap without."], "caution": "Some of these results are doubtful; see the notes after them.", "values": {"host_band_gap_eV": 2.78, "stable_charges": [0, -2], "further_charges_may_be_stable": true, "transition_levels": [{"charges": "0/-2", "above_valence_band_eV": 1.3, "below_conduction_band_eV": 1.48}]}, "structure": {"cell": {"a": 4.131, "c": 13.159}, "sites": [["La", "4e", 0, 0, 0.3409], ["O", "4d", 0, 0.5, 0.25], ["Te", "2a", 0, 0, 0]], "relaxed_in": "r²SCAN", "starting_structure": "a measured one from the Crystallography Open Database"}, "ground_state": {"method": "r²SCAN", "program": "our DFT code", "energy_above_hull_meV_per_atom": 0, "magnetic_order": "none"}, "notes_on_the_results": {"notes": ["VASP then ran HSE06 on four of the defect's structures and on the perfect cell, with the atoms held. Those are the states that were stable in r²SCAN or might become so, and the hybrid hasn't tested any other charge. The valence-band top is the perfect cell's highest level, moved by r²SCAN's step from its k-point to the true top, and the gap of 2.8 eV is HSE06's by our DFT code. These values leave out spin–orbit coupling, which narrows the ground state's gap by 0.19 eV.", "As the Fermi level rises through the gap, the defect's charge goes from 0 to −2. (0/−2) lies 1.30 eV above the valence-band top and 1.48 eV below the conduction-band bottom. It takes more than one electron at once (negative U), and there the charge −1 lies 0.39 eV higher. No positive state was found to be stable in the gap.", "Counting from the valence-band top, the study from r²SCAN's energies, in the same gap, has (0/−2) at 1.24 eV.", "At a charge of −2, it has 2 La at 2.08 Å. At a charge of 0, it has 1 Te at 2.02 Å.", "Much of the conduction-band bottom lies on La, whose 4f levels r²SCAN misplaces, so the defect's levels are less sure than usual. No run was made at a positive charge, since the search stops where PBEsol shows no level of the defect's own for more holes, so such a state isn't ruled out.", "HSE06 often makes so wide a gap too narrow, by a few tenths of an eV or, in the widest, by over 2 eV, so levels may lie further from one edge or both than is given, and one just inside the true gap may be missed."]}, "run_times": {"this_property": ["Our DFT code, r²SCAN single point (5 atoms, 100 k-points): 5 s on 4 vCPUs (AMD EPYC).", "Our DFT code, HSE06 single point with band energies (5 atoms, 147 k-points, bands at 4 k-points): 54 s on 16 vCPUs (AMD EPYC).", "Our DFT code, r²SCAN single point with band energies (5 atoms, 147 k-points, bands at 4 k-points): 6 s on 4 vCPUs (AMD EPYC).", "Our DFT code, r²SCAN DFPT Γ-point phonons, permittivity and Born charges with their ground state (5 atoms, 147 k-points, further k-points of its own for the field's response): 46 s on 4 vCPUs (AMD EPYC).", "pydefect, finite-size charge corrections, 15 runs: 2 to 3 s each on 4 vCPUs, summing to 31 s.", "Its runs, timed or not, include those on the perfect crystal, and the semilocal search for the defect's structures."]}}